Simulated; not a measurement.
{"formula": "LaAgCu2F8", "space_group": "I-4", "property": "phonon spectrum", "method": {"name": "harmonic phonons by finite displacements in r²SCAN", "program": "Our DFT code for the forces and phonopy 4.13 for the interpolation, with our own scripts for the force constants and sums", "known_error": "In our tests of r²SCAN, 11 of 136 crystals with a measured structure had an imaginary mode, and in 7 crystals whose lowest mode was at 20i to 73i cm⁻¹, VASP's lay within 9 cm⁻¹ of it."}, "notes": ["The force constants are from frozen waves at 4 distinct wavevectors, on a superlattice that is at least 11 Å across.", "The LO–TO splitting is from Born charges and ε∞ found by perturbation theory in our DFT code with PBEsol+U, on the crystal as relaxed in PBEsol+U, with a U of 7 eV on Cu, so the longitudinal modes and the highest frequency are less sure than the rest.", "The optical frequencies at Γ are without the shift of the longitudinal modes.", "The zone's boundary is listed only where a wave doubles the cell.", "The dispersion's lines are in the reciprocal axes of the conventional cell, and run from Γ up to the wave that doubles the primitive cell. A point with * is interpolated, which is least sure for the lowest branches, and can make a real mode imaginary. At ζ = 0 the longitudinal modes have their shift for that direction.", "A negative frequency is an imaginary one.", "Wavevectors q are in the reciprocal axes of the conventional cell.", "The remaining notes are on the crystal's structure and ground state.", "r²SCAN can choose the wrong magnetic order, or give one to a crystal that really has none."], "caution": "Some of these results are doubtful; see the notes after them.", "structure": {"cell": {"a": 5.692, "c": 10.18}, "sites": [["Ag", "2a", 0, 0, 0], ["La", "2c", 0, 0.5, 0.25], ["Cu", "2b", 0, 0, 0.5], ["Cu", "2d", 0, 0.5, 0.75], ["F", "8g", 0.1172, 0.2984, 0.4541], ["F", "8g", 0.1398, 0.7918, 0.7898]], "relaxed_in": "r²SCAN", "starting_structure": "a calculated one from the Alexandria database"}, "values": {"has_imaginary_modes": true, "most_imaginary_frequency_cm-1": -24, "most_imaginary_at": "q = (0, 0, 1)", "highest_frequency_cm-1": 543, "optical_frequencies_at_gamma_cm-1": [63, 63, 75, 92, 92, 102, 118, 120, 146, 146, 164, 164, 173, 182, 189, 208, 208, 234, 249, 249, 266, 266, 275, 289, 301, 372, 387, 448, 448, 459, 459, 479, 515], "highest_longitudinal_frequency_at_gamma_cm-1": 542, "frequencies_at_zone_boundary_cm-1": {"q = (0, 0, 1)": [-24, -24, 42, 42, 70, 70, 72, 86, 106, 110, 127, 127, 150, 150, 150, 165, 206, 216, 216, 219, 250, 250, 251, 266, 285, 285, 305, 320, 384, 402, 448, 448, 459, 459, 482, 513], "q = (1/2, 1/2, 0)": [34, 47, 61, 64, 64, 68, 74, 76, 84, 109, 130, 133, 141, 151, 165, 171, 188, 196, 205, 223, 241, 242, 251, 270, 283, 283, 290, 292, 368, 418, 460, 467, 468, 479, 497, 507], "q = (1/2, 0, 1/2)": [37, 48, 51, 68, 72, 80, 90, 98, 108, 111, 126, 138, 142, 153, 159, 162, 178, 198, 216, 228, 238, 248, 261, 268, 273, 276, 285, 312, 371, 373, 453, 464, 470, 479, 501, 533]}, "dispersion_cm-1": {"(ζ, 0, 0)": {"ζ = 0": [0, 0, 0, 63, 63, 75, 92, 93, 102, 118, 120, 146, 163, 164, 171, 173, 182, 189, 208, 214, 234, 249, 254, 266, 275, 279, 289, 301, 372, 387, 448, 457, 459, 479, 515, 542], "ζ = 1/2*": [36, 45, 54, 67, 69, 77, 86, 97, 101, 114, 126, 136, 145, 150, 159, 169, 186, 200, 212, 221, 238, 251, 262, 269, 270, 274, 290, 311, 371, 373, 453, 464, 470, 479, 500, 536], "ζ = 1": [-24, -24, 42, 42, 70, 70, 72, 86, 106, 110, 127, 127, 150, 150, 150, 165, 206, 216, 216, 219, 250, 250, 251, 266, 285, 285, 305, 320, 384, 402, 448, 448, 459, 459, 482, 513]}, "(ζ, ζ, 0)": {"ζ = 0": [0, 0, 0, 63, 63, 75, 92, 93, 102, 118, 120, 146, 163, 164, 171, 173, 182, 189, 208, 214, 234, 249, 254, 266, 275, 279, 289, 301, 372, 387, 448, 457, 459, 479, 515, 542], "ζ = 1/24*": [-2, 9, 18, 64, 65, 75, 92, 93, 102, 116, 120, 146, 162, 164, 169, 173, 184, 188, 208, 214, 235, 250, 254, 266, 275, 278, 289, 302, 372, 386, 449, 457, 459, 479, 515, 542], "ζ = 1/4*": [32, 36, 59, 71, 72, 78, 80, 92, 101, 112, 124, 131, 148, 153, 164, 174, 186, 192, 209, 214, 244, 250, 253, 263, 271, 281, 288, 301, 371, 390, 457, 462, 465, 478, 507, 534], "ζ = 1/2": [34, 47, 61, 64, 64, 68, 74, 76, 84, 109, 130, 133, 141, 151, 165, 171, 188, 196, 205, 223, 241, 242, 251, 270, 283, 283, 290, 292, 368, 418, 460, 467, 468, 479, 497, 507]}, "(0, 0, ζ)": {"ζ = 0": [0, 0, 0, 63, 63, 75, 92, 92, 102, 118, 141, 146, 146, 164, 164, 182, 189, 208, 208, 233, 238, 249, 249, 266, 266, 289, 301, 317, 386, 404, 448, 448, 459, 459, 479, 515], "ζ = 1/2*": [24, 24, 45, 46, 46, 80, 82, 82, 96, 132, 138, 138, 139, 155, 155, 175, 187, 212, 212, 233, 243, 251, 251, 276, 276, 276, 307, 317, 385, 403, 448, 448, 459, 459, 480, 514], "ζ = 1": [-24, -24, 42, 42, 70, 70, 72, 86, 106, 110, 127, 127, 150, 150, 150, 165, 206, 216, 216, 219, 250, 250, 251, 266, 285, 285, 305, 320, 384, 402, 448, 448, 459, 459, 482, 513]}}, "density_of_states": {"bin_width_cm-1": 40, "percent_of_modes": [4, 13, 11, 12, 9, 8, 13, 7, 0, 5, 1, 11, 4, 2], "percent_imaginary": 0.1}, "mean_frequency_cm-1": null, "zero_point_energy_meV_per_atom": null, "vibrational_entropy_J_per_K_mol_atoms": null, "isochoric_heat_capacity_J_per_K_mol_atoms": null}, "ground_state": {"method": "r²SCAN", "program": "our DFT code", "energy_above_hull_meV_per_atom": 92, "magnetic_order": "ferromagnetic", "kind_of_order_is_decided_in_this_method": false}, "notes_on_the_results": {"notes": ["There are imaginary modes at 1 of the 4 wavevectors that were calculated. The lowest calculated mode is 24i cm⁻¹ at the zone-boundary point q = (0, 0, 1). It has 84% of its kinetic energy on F and 15% on Cu. F moves furthest. So the crystal would probably distort at 0 K, unless zero-point motion prevents it. Heat can make such a structure stable, which harmonic phonons can't show.", "The sums over the modes don't count as values, since they need every mode to be real. With every imaginary mode, which is 0.1% of all, taken as a real one of the same size, the sums over the zone give a mean frequency of 229 cm⁻¹, a zero-point energy of 42.5 meV per atom, and at 298 K an entropy of 30.2 and a heat capacity of 22.0 J/(K·mol of atoms). The lowest gap in the spectrum runs from 320 to 366 cm⁻¹.", "The forces are those of its calculated ferromagnetic order at 0 K.", "The remaining notes are on the crystal's structure and ground state.", "The magnetic order is undecided, since the lowest states are too close to rank with confidence.", "The gap depends on the order: in r²SCAN and on the same k-points, another state, with opposed spins and no net moment, has a gap that is 0.12 eV wider.", "Without a U, the gap in r²SCAN of a compound with moments on an open d shell can be several times too narrow."]}, "run_times": {"this_property": ["Our DFT code, r²SCAN single point (12 atoms, 128 k-points, spin-polarised): 67 s on 4 vCPUs (Intel Xeon).", "Our DFT code, r²SCAN single point, 84 runs (spin-polarised): from 9 s (12 atoms, 128 k-points) to 1.8 min (24 atoms, 64 k-points) on 16 vCPUs, summing to 69 min.", "Our DFT code, PBEsol+U single point, 5 runs (12 atoms, spin-polarised): from 10 s (32 k-points, light settings) to 24 s (245 k-points) on 4 vCPUs (Intel Xeon), summing to 74 s.", "Our DFT code, PBEsol+U search for the lowest filling of the orbitals, 2 runs (12 atoms, 16 k-points, spin-polarised, light settings): 6 to 16 s each on 4 vCPUs (Intel Xeon).", "Our DFT code, PBEsol+U relaxation (12 atoms, 4×4×4 k-mesh, spin-polarised, 7 steps): 34 s on 4 vCPUs (Intel Xeon).", "Our DFT code, PBEsol+U single point with band energies (12 atoms, 245 k-points, bands at 82 k-points, spin-polarised): 9 s on 16 vCPUs (AMD EPYC).", "Our DFT code, PBEsol+U single point with band energies, 2 runs (12 atoms, 245 k-points, spin-polarised): 44 s (bands at 15 k-points) and 51 s (bands at 30 k-points) on 4 vCPUs (Intel Xeon).", "Our DFT code, PBEsol+U DFPT permittivity and Born charges with their ground state (12 atoms, 128 k-points, further k-points of its own for the field's response, spin-polarised): 73 s on 16 vCPUs (Intel Xeon).", "phonopy, phonon spectrum and thermal properties from given force constants (12 atoms): 6 s on 4 vCPUs (AMD EPYC).", "phonopy, phonon density of states from given force constants (12 atoms): 4 s on 4 vCPUs (AMD EPYC).", "phonopy, phonon dispersion from given force constants (12 atoms): 2 s on 4 vCPUs (AMD EPYC).", "Together these used 19 vCPU-hours."]}}